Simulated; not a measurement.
{"formula": "LiAuIn2Te4", "space_group": "I-42m", "property": "orbital make-up of the electronic states", "method": {"name": "r²SCAN+rVV10, with Löwdin's projections of the states", "program": "our DFT code", "known_error": "In our tests on 61 crystals, our DFT code and VASP agreed within 0.05 eV on a centre and 1 point on a share nine times in ten, but another choice of orbitals often changes a share by 10 to 60% of itself, and typically moves a centre by 0.1 eV, or by 0.3 for an early metal's d and 0.7 for a metal's p."}, "notes": ["Our DFT code projects the states on free atoms' orbitals, made orthogonal by Löwdin's method, and our own script averages over energy, so counts and shares are approximate.", "A shell's centre is the mean energy of the middle 80% of its filled states, over all its element's atoms, and its marks are the means around their 10% and 90% points. Its count includes its share of the bonds, so a formally empty shell has one too.", "Energies are from the valence-band top, and states are counted down to −12 eV, or −17 for In 5s, In 5p, Te 5s and Te 5p. A shell may have gaps between its marks, so its centre is a mean and needn't be a level. Weight in a distant band can pull a mark far out, and the centre too.", "The shares of the highest filled and the lowest empty state are means over any states that are degenerate with them. Those within 0.3 eV can differ, since a flatter band nearby can outweigh that state.", "The rest of the states lies in shells that aren't named, such as most elements' outer s, or in no orbital, as between the atoms. Most metals' empty p shells aren't projected on, so their neighbours' counts and shares take in part of that weight.", "These states are calculated without spin–orbit coupling, which would split Au 5d, In 5p and Te 5p.", "The remaining notes are on the crystal's structure and ground state.", "Without spin–orbit coupling, a narrow gap in r²SCAN+rVV10 of a compound of Sb, Te, Hg or Tl can be too wide as well as too narrow.", "With spin–orbit coupling a gap in r²SCAN+rVV10 is usually too narrow, so it needn't be nearer the real one than the gap without."], "structure": {"cell": {"a": 6.331, "c": 12.949}, "sites": [["Li", "2a", 0, 0, 0], ["Au", "2b", 0, 0, 0.5], ["In", "4d", 0, 0.5, 0.25], ["Te", "8i", 0.2476, 0.2476, 0.1186]], "relaxed_in": "r²SCAN+rVV10", "starting_structure": "a calculated one from the Alexandria database"}, "values": {"filled_shells": {"Au 5d": {"electrons_per_atom": 9.8, "centre_eV": -3.48, "lower_mark_eV": -4.4, "upper_mark_eV": -1.2}, "In 5s": {"electrons_per_atom": 1.1, "centre_eV": -6.15, "lower_mark_eV": -11.4, "upper_mark_eV": -3.5}, "In 5p": {"electrons_per_atom": 1.7, "centre_eV": null, "lower_mark_eV": null, "upper_mark_eV": -1.6}, "Te 5s": {"electrons_per_atom": 1.7, "centre_eV": -11.18, "lower_mark_eV": -11.8, "upper_mark_eV": -8.1}, "Te 5p": {"electrons_per_atom": 4.5, "centre_eV": -2.58, "lower_mark_eV": -5.1, "upper_mark_eV": -0.6}}, "shares_within_0.3_eV_of_the_valence_band_top_percent": {"Te 5p": 77, "Au 5d": 17, "In 5p": 2, "Te 5s": 1, "the rest": 3}, "shares_within_0.3_eV_of_the_conduction_band_bottom_percent": {"In 5s": 36, "Te 5p": 33, "Te 5s": 13, "In 5p": 7, "Au 5d": 3, "the rest": 9}, "shares_of_the_highest_filled_state_percent": {"Te 5p": 81, "Au 5d": 16, "the rest": 3}, "shares_of_the_lowest_empty_state_percent": {"In 5s": 36, "Te 5p": 26, "Te 5s": 19, "Au 5d": 2, "the rest": 16}}, "ground_state": {"method": "r²SCAN+rVV10", "program": "our DFT code", "energy_above_hull_meV_per_atom": 33, "magnetic_order": "none"}, "notes_on_the_results": {"notes": ["Part of In 5p lies far down, among the s bands, which pull its lower mark down to −11.2 eV, and can pull its centre too, which comes out at −4.54 eV, so neither is given as a value."]}, "run_times": {"this_property": ["Our DFT code, r²SCAN+rVV10 single point with density of states (8 atoms, 5×5×5 k-mesh, 10×10×10 k-mesh for the density of states): 29 s on 16 vCPUs (Intel Xeon)."]}}